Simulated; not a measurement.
{"formula": "CoIr5Al6", "space_group": "Cmmm", "property": "Mössbauer parameters", "of": {"nucleus": "193Ir"}, "method": {"name": "r²SCAN", "program": "dft", "known_error": "These runs use the DFT code's usual PAW data, as the ground state did."}, "notes": ["The hyperfine field rests on the calculated magnetic order, leaves out its orbital and dipolar parts, which can be as large, and isn't given as a value. It has hardly been tested at this nucleus, and may be several times off.", "Spin–orbit coupling is left out, which can move the gradients at and beside Ir. In our tests it moved some heavy elements' by next to nothing, and Bi's in Bi₂Se₃ by over half.", "The gradients are those of the magnetic state, whose order, uneven filling of the orbitals or slight distortion can give a site a gradient or an asymmetry that the structure's symmetry forbids.", "The remaining notes are on the crystal's structure and ground state.", "r²SCAN can give a metal moments that are too large, or that the real one lacks, and can choose the wrong order."], "caution": "Some of these results are doubtful; see the notes after them.", "values": {"sites": {"Ir1": {"isomer_shift_mm_per_s": -0.14, "quadrupole_splitting_mm_per_s": -0.96, "Vzz_1e21_V_per_m2": -6.22, "asymmetry": 0.01, "Vzz_axis": "along c", "contact_hyperfine_field_T": null}, "Ir2": {"isomer_shift_mm_per_s": -0.03, "quadrupole_splitting_mm_per_s": 0.42, "Vzz_1e21_V_per_m2": 2.67, "asymmetry": 0.25, "Vzz_axis": "along c", "contact_hyperfine_field_T": null}, "Ir3": {"isomer_shift_mm_per_s": -0.54, "quadrupole_splitting_mm_per_s": -0.18, "contact_hyperfine_field_T": null}}, "mean_isomer_shift_mm_per_s": -0.26}, "structure": {"cell": {"a": 4.214, "b": 12.644, "c": 5.928}, "sites": [["Co", "2a", 0, 0, 0], ["Ir", "2d", 0, 0, 0.5], ["Ir", "4i", 0, 0.3339, 0], ["Ir", "4j", 0, 0.3329, 0.5], ["Al", "4l", 0, 0.5, 0.2417], ["Al", "8n", 0, 0.1636, 0.2452]], "relaxed_in": "r²SCAN", "starting_structure": "a calculated one from the Alexandria database"}, "ground_state": {"method": "r²SCAN", "program": "dft", "energy_above_hull_meV_per_atom": 0, "magnetic_order": "ferromagnetic"}, "notes_on_the_results": {"notes": ["The parameters are for atoms at rest. Velocities are for the γ ray of 73 keV. The splitting has the sign of eQVzz, for the ground level's tabulated quadrupole moment Q of +751 mb (Stone, IAEA, INDC(NDS)-0833, 2021). A site's number counts its element's sites in the structure's order.", "At Ir1, a coarser mesh of k-points changes the quadrupole splitting by 0.06 mm/s.", "At Ir1 the calculation gives a contact hyperfine field of −0.4 T, counted as positive along the crystal's net spin moment.", "At Ir2 the calculation gives a contact hyperfine field of +7.6 T, counted as positive along the crystal's net spin moment.", "At Ir3, a coarser mesh of k-points changes the quadrupole splitting by 0.05 mm/s.", "So its gradient, in 10²¹ V/m², isn't given as a value: Vzz = −1.19 along c and η = 0.05.", "At Ir3 the calculation gives a contact hyperfine field of +0.6 T, counted as positive along the crystal's net spin moment.", "By Löwdin's projections in the DFT code, Ir1's d orbitals hold 8.21 electrons, and dxy + dx²−y² − (dxz + dyz)/2 − dz² is −0.05, with z along the axis of Vzz; Ir2's d orbitals hold 8.22 electrons, and dxy + dx²−y² − (dxz + dyz)/2 − dz² is +0.03, with z along the axis of Vzz; Ir3's d orbitals hold 8.18 electrons, and dxy + dx²−y² − (dxz + dyz)/2 − dz² is +0.01, with z along the axis of Vzz. These counts move charge from anions to cations, so they compare only between sites with like neighbours, and to about 0.03 electron. A positive imbalance makes Vzz more positive, but uneven p orbitals, which aren't counted, often outweigh it.", "The isomer shift is against Ir metal, from the density at the nucleus by a straight line that is fitted to the measured shifts of 7 sites. So few sites make the known error itself unsure, and five of them are complex ions, which we calculated in salts of our own choice."]}, "run_times": {"this_property": ["r²SCAN single point with electric field gradients (12 atoms, 1,200 k-points, spin-polarised): 52 s on 16 vCPUs (Intel Xeon).", "r²SCAN single point with electric field gradients on a coarser k-mesh as a check (12 atoms, 540 k-points, spin-polarised): 2.1 min on 4 vCPUs (Intel Xeon).", "r²SCAN single point (12 atoms, 560 k-points, spin-polarised): 44 s on 16 vCPUs (AMD EPYC).", "Together these used 34 vCPU-minutes."]}}